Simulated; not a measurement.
{"formula": "CsLiMoO4", "space_group": "F-43m", "property": "Seebeck coefficient against doping and temperature", "of": {"carriers": "holes"}, "method": {"name": "Boltzmann equation at a constant relaxation time, on r²SCAN's bands with spin–orbit coupling", "program": "The DFT code and BoltzTraP2 26.3.1", "known_error": "In our only tests with gaps over 1 eV in r²SCAN, on three oxides and TiCoSb, whose gaps reach 2.2 eV, it fell short of all 14 measured coefficients, typically by a third."}, "notes": ["BoltzTraP2 interpolated the bands from 60 k-points that symmetry leaves distinct, and misses further points near the edges by about 1 meV.", "Each mass is that of one parabolic band with as many holes and the same conductivity or Seebeck coefficient.", "While one sign of carrier conducts, the coefficient depends on how the relaxation time changes with energy, and not on its length. The second set of values has scattering in proportion to the density of states, which in doped crystals missed measurements by more, nearly always falling short, and sometimes had the wrong sign.", "Doping only moves the Fermi level in the static crystal's bands, which is crude at 10²¹ per cm³. Phonon drag and polarons are left out, and whether the crystal can be so doped or so heated isn't calculated.", "The remaining notes are on the crystal's structure and ground state.", "A real form can lie above another if it is made at high pressure or temperature. DFT can also misrank two forms, as r²SCAN puts rutile above anatase, and hcp Co above bcc.", "In a wide-gap oxide of Ti, V, Nb, Ta, Mo or W, the gap in r²SCAN is typically 0 to 15% below the measured edge of absorption, by our tests."], "caution": "Some of these results are doubtful; see the notes after them.", "values": {"net_doping_per_cm3": [1e+18, 1e+19, 1e+20, 1e+21], "seebeck_coefficient_microvolt_per_K": {"300 K": [814, 616, 418, 219], "600 K": [865, 667, 468, 269], "900 K": [888, 689, 491, 291]}, "seebeck_coefficient_with_scattering_by_density_of_states_microvolt_per_K": {"300 K": [810, 612, 414, 217], "600 K": [863, 665, 466, 267], "900 K": [885, 686, 488, 288]}, "conductivity_over_relaxation_time_1e18_per_ohm_m_s": {"300 K": [0.0066, 0.066, 0.66, 6.5], "600 K": [0.0059, 0.059, 0.59, 5.8], "900 K": [0.0052, 0.052, 0.52, 5.1]}, "fermi_level_below_the_valence_band_top_eV": {"300 K": [-0.19, -0.13, -0.07, -0.01], "600 K": [-0.43, -0.31, -0.19, -0.06], "900 K": [-0.67, -0.49, -0.31, -0.13]}, "conductivity_mass_in_electron_masses": {"300 K": [4.3, 4.3, 4.3, 4.4], "600 K": [4.8, 4.8, 4.8, 4.8], "900 K": [5.4, 5.4, 5.4, 5.5]}, "seebeck_mass_in_electron_masses": {"300 K": [12, 12, 12, 11], "600 K": [8.9, 8.9, 8.9, 8.6], "900 K": [7.0, 7.0, 7.0, 6.8]}, "highest_power_factor_over_relaxation_time_1e10_W_per_m_K2_s": {"300 K": 31, "600 K": 42, "900 K": 44}, "doping_at_that_power_factor_per_cm3": {"300 K": 1e+21, "600 K": 1e+21, "900 K": 1e+21}, "seebeck_coefficient_at_that_power_factor_microvolt_per_K": {"300 K": 219, "600 K": 269, "900 K": 291}, "gap_of_these_bands_eV": 4.91}, "structure": {"cell": {"a": 8.415}, "sites": [["Cs", "4a", 0, 0, 0], ["Li", "4c", 0.25, 0.25, 0.25], ["Mo", "4b", 0.5, 0.5, 0.5], ["O", "16e", 0.379, 0.379, 0.379]], "relaxed_in": "r²SCAN", "starting_structure": "a calculated one from the Materials Project"}, "ground_state": {"method": "r²SCAN", "program": "dft", "energy_above_hull_meV_per_atom": 7, "magnetic_order": "none"}, "notes_on_the_results": {"notes": ["The bands have a gap of 4.91 eV, against a gap of 4.91 eV without spin–orbit coupling.", "Within 0.3 eV of their top, the valence bands have maxima at Γ (one valley, shared by 2 bands) and at Γ (one valley, 0.02 eV lower).", "The highest power factor is sought among the dopings of 10¹⁷ to 10²¹ per cm³ that give the coefficient the carriers' own sign, and leave the Fermi level within 0.5 eV of the gap. At 300, 600 and 900 K it is still rising at one of those limits.", "The remaining notes are on the crystal's structure and ground state.", "The crystal lies 7 meV per atom above another structure of this formula, one from OQMD in space group Cc."]}, "run_times": {"this_property": ["r²SCAN+SOC single point with band energies (7 atoms, 4×4×4 k-mesh, bands at 20 k-points): 17 s on 4 vCPUs (Intel Xeon).", "r²SCAN+SOC single point with band energies (7 atoms, 4×4×4 k-mesh, bands at 80 k-points): 16 s on 16 vCPUs (Intel Xeon).", "BoltzTraP2, band interpolation and Boltzmann transport (7 atoms, 18 bands, 60 irreducible k-points): 11 s on 4 vCPUs (AMD EPYC).", "BoltzTraP2, band interpolation and search for valleys (7 atoms, 18 bands, 60 irreducible k-points): 4 s on 4 vCPUs (AMD EPYC).", "Together these used 6.4 vCPU-minutes."]}}